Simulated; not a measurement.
{"formula": "CaRh3GaSn", "space_group": "P-6m2", "property": "Bader charges", "method": {"name": "r²SCAN, with Bader's analysis of the density", "program": "our DFT code", "known_error": "In our tests on over 100 crystals, our DFT code's and VASP's mean charges of an element differed by 0.01 e in the median, and by about 0.3 e at most, in perchlorates, where our DFT code's match a calculation with all the electrons."}, "notes": ["A Bader charge is not an oxidation state: in a salt it's usually smaller, and in an alloy it also counts how the atoms share the space.", "Our own script averages the atoms' charges, and gives any maximum of the density on a bond between two like atoms of a non-metal or metalloid to those atoms.", "Electrons between the atoms, as in an electride, count as an atom's unless the density has a maximum there.", "The values leave out spin–orbit coupling."], "structure": {"cell": {"a": 5.741, "c": 3.889}, "sites": [["Ca", "1a", 0, 0, 0], ["Rh", "3k", 0.4932, 0.5068, 0.5], ["Ga", "1c", "1/3", "2/3", 0], ["Sn", "1e", "2/3", "1/3", 0]], "relaxed_in": "r²SCAN", "starting_structure": "a calculated one from the Open Quantum Materials Database"}, "values": {"mean_charges_e": {"Ca": 1.46, "Rh": -0.75, "Ga": 0.36, "Sn": 0.43}, "mean_basin_volumes_Å3": {"Ca": 14.5, "Rh": 21.4, "Ga": 13.9, "Sn": 18.3}}, "ground_state": {"method": "r²SCAN", "program": "our DFT code", "energy_above_hull_meV_per_atom": 31, "magnetic_order": "none"}, "run_times": {"this_property": ["Our DFT code, r²SCAN single point with Bader charges (6 atoms, 1,053 k-points): 22 s on 4 vCPUs (AMD EPYC)."]}}